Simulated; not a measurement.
{"formula": "NaIn", "space_group": "Fd-3m", "property": "surface energy and work function", "of": {"face": "(1 1 1)", "termination": "Na, with In at 1.06 Å beneath it as cut"}, "method": {"name": "r²SCAN on a slab", "program": "dft", "known_error": "In our r²SCAN tests, work functions were 0.2 eV too low on average and up to 0.7 (37 faces of 16 crystals), and five elements' mean surface energies within 21% of measurement; compounds' are untested."}, "notes": ["The surface stress is rough: in our test on one face of a metal, it went from 0.8 to 1.9 N/m with the mesh and the thickness.", "The cut breaks 34.5 Na–In (3.17 to 3.66 Å), 12.9 Na–Na (3.17 Å) and 4.3 In–In (3.17 Å) bonds per nm², for the two new faces together.", "The slab is bare and stoichiometric. A learned potential (PET-OMat) chose its cut and starting positions, from which r²SCAN relaxed it. A reconstruction may have been missed, and no other thickness was tried."], "caution": "Some of these results are doubtful; see the notes after them.", "values": {"surface_energy_J_per_m2": 0.39, "work_function_eV": 2.57, "tensile_surface_stress_averaged_over_directions_N_per_m": 1.4, "outer_atoms_move_out_from_slab_middle_A": {"Na": 0.36}}, "structure": {"origin_choice": 2, "cell": {"a": 7.322}, "sites": [["Na", "8a", 0.125, 0.125, 0.125], ["In", "8b", 0.375, 0.375, 0.375]], "relaxed_in": "r²SCAN", "starting_structure": "a measured one from the Crystallography Open Database", "slab": {"atoms": 16, "thickness_A": 16.9, "surface_cell": {"a": 5.18, "b": 5.18, "gamma": 120.0}}}, "ground_state": {"method": "r²SCAN", "program": "dft", "energy_above_hull_meV_per_atom": 0, "magnetic_order": "none"}, "notes_on_the_results": {"notes": ["The atoms of so soft a crystal can stay where the learned potential left them, with forces under the limit, so the outer atoms' moves are unsure.", "The remaining notes are on the crystal's structure and ground state.", "Learned potentials relaxed some other structures of this formula and put them higher, and DFT didn't calculate them, so one may still be lower."]}, "run_times": {"this_property": ["The learned potential PET-OMat, first guess at the structure, which DFT may not use (4 atoms): 7 s on 4 vCPUs (Intel Xeon).", "The learned potential PET-OMat, screening and relaxations of candidate slabs, 3 runs (at most 112 atoms): from 32 s (1 face) to 89 s (8 faces) on 16 vCPUs, summing to 2.7 min.", "r²SCAN relaxation in a fixed cell (16 atoms, 49 k-points, cell with vacuum, 5 steps): 14 s on 4 vCPUs (AMD EPYC).", "r²SCAN relaxation in a fixed cell, 3 runs (cell with vacuum): from 13 s (16 atoms, 49 k-points, 4 steps) to 40 s (32 atoms, 25 k-points, 5 steps) on 16 vCPUs (AMD EPYC), summing to 71 s.", "r²SCAN single point, 5 runs: from 15 s (16 atoms, 121 k-points, cell with vacuum) to 54 s (8 atoms, 1,152 k-points) on 4 vCPUs, summing to 2.8 min.", "r²SCAN single point, 3 runs (cell with vacuum): from 13 s (16 atoms, 121 k-points) to 54 s (32 atoms, 64 k-points) on 16 vCPUs (AMD EPYC), summing to 93 s.", "Together these used 99 vCPU-minutes.", "These runs were for 4 cuts of its faces together."]}}